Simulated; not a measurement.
{"material": "amorphous Si₀.₇Hf₀.₃O₁.₂₂N₀.₅₂ on Si", "family": "amorphous insulators on silicon, germanium and other cubic channels", "design": {"channel": "Si", "host": "Si", "guest": "Hf", "share": 0.3, "nitrogen": 0.3}, "what": "one periodic stack of amorphous Si₀.₇Hf₀.₃O₁.₂₂N₀.₅₂ and Si(001), with two interfaces", "formula": "Hf14N28O68Si121", "method": "A stack is periodic, with two abrupt interfaces on Si(001), and has no native oxide, interlayer, hydrogen or fixed charge. The insulator has just enough extra anions to take the electrons of the faces' cut bonds. The insulator was melted and quenched between the faces by the learned potential PET-MAD, with every mass set to 25 u, under restraints that keep the channel whole, its back bonds free of anions, the anions apart and the film unpolarised. Then r²SCAN relaxed it for up to about eight steps at one k-point, with the channel's inner planes held, and lined up the two sides by the potentials at their atoms. The insulator's edges are medians over 6 cells of the glass alone, which PET-MAD quenched and r²SCAN relaxed. They are from PBE0 with 1/ε∞ of exact exchange, in one snapshot of PET-MAD's zero-point and 300 K vibrations. The channel's edges are HSE06's at r²SCAN's lattice, with the valence edge raised as spin–orbit coupling raises r²SCAN's. The code is our DFT code, but for the channel's lattice and spin–orbit shift and the glass's ε∞, which are VASP's.", "check_against_measurements": {"summary": "This method failed its check, against internal photoemission from one group on 12 channels and photoemission from seven groups on silicon. Between channels, a change in the insulator's conduction edge over the channel's valence edge was 0.68 eV off (root mean square), where 0.5 was allowed and predicting no change gives 0.70. A change of insulator was 0.69 eV off for electrons, against 0.64, and 0.87 for holes, against 0.92. Without silica, both were about twice as far off as predicting no change. Against internal photoemission, the conduction edges of insulators other than silica lay 0.5 eV too low on silicon, on average, and 0.5 eV too high on germanium. Barriers for holes were 0.7 eV too high on average, and Al₂O₃'s and HfO₂'s on silicon 0.9 to 2.3 eV too high. Nine of the alloy channels weren't compared, SiGe among them. The channel's gap, which the barrier for electrons subtracts, is unchecked, as are the density, the permittivity and the bonds.", "properties": {}}, "caveats": ["The potential feels no long-range field, and it sets where the ions near the interface end up, and so the interface's dipole. Melting eight pairs again in r²SCAN moved their mean barriers by up to 0.7 eV, and the standard errors leave that out.", "A stack has a gap if r²SCAN gives it over 0.3 eV at its one k-point. The others are averaged in, and the mean is unsound if they are the majority.", "By our own rule, a cell is partly crystallised if its cations' strongest Bragg peak is over half a perfect crystal's. Glassy ones have 0.15 to 0.4 of it, and some lie between.", "The hybrid's gaps of these glasses can miss those of real films by about 2 eV either way. Silica's is 9.9 eV against a measured 8.9 (Afanas'ev and Stesmans, 2000)."], "against_photoemission": "This very pair wasn't compared. In the check's Si₀.₅₇Hf₀.₄₃O₁.₂₆N₀.₄₉ on Si, the insulator's conduction edge over the channel's valence edge is 0.38 eV above one group's measured value, and the barrier for holes is 0.60 eV above one group's measured value. Nitrogen moves the valence edge, and this design may miss by another amount.", "this_stack": {"electron_barrier_ev": 1.598, "hole_barrier_ev": 3.513, "r2scan_gap_at_one_k_point_ev": 1.237}, "mean_of_all_stacks": {"electron_barrier_ev": 1.901, "hole_barrier_ev": 3.204, "percent_with_a_gap": 60.0}, "partly_crystallised": false, "strongest_bragg_peak_of_the_cations": 0.283, "mean_atom_of_the_channel_faces": {"bonds_to_insulator_anions": 2.0, "bonds_to_insulator_cations": 0.125, "bonds_along_the_face": 0.0, "share_with_under_four_bonds": 0.0}, "largest_force_left_ev_angstrom": 0.103, "quench_ps": 13.8, "structure_from_learned_potential": {"lattice_angstrom": [[10.88, 0.0, 0.0], [0.0, 10.88, 0.0], [0.0, 0.0, 31.182]], "sites_fractional": [["Si", 0.9968, 0.9935, 0.4282], ["Si", 0.2028, 0.1934, 0.4512], ["Si", 0.0229, 0.5172, 0.4282], ["Si", 0.2086, 0.7347, 0.4278], ["Si", 0.5404, 0.9963, 0.4447], ["Si", 0.7278, 0.24, 0.433], ["Si", 0.4746, 0.5296, 0.4457], ["Si", 0.7935, 0.7898, 0.433], ["Si", 0.1326, 0.3565, 0.3967], ["Si", 0.3737, 0.112, 0.4055], ["Si", 0.1145, 0.8743, 0.3826], ["Si", 0.3686, 0.6326, 0.3919], ["Si", 0.6121, 0.3928, 0.3974], ["Si", 0.8764, 0.1359, 0.3913], ["Si", 0.6364, 0.8793, 0.3916], ["Si", 0.8772, 0.6294, 0.3904], ["Si", 0.0035, 0.2544, 0.3484], ["Si", 0.2567, 0.0041, 0.3505], ["Si", 0.9936, 0.7455, 0.3439], ["Si", 0.2514, 0.4932, 0.3505], ["Si", 0.4923, 0.2502, 0.355], ["Si", 0.7538, 0.0065, 0.348], ["Si", 0.5026, 0.7534, 0.3499], ["Si", 0.7456, 0.4999, 0.3504], ["Si", 0.125, 0.125, 0.3053], ["Si", 0.375, 0.375, 0.3053], ["Si", 0.125, 0.625, 0.3053], ["Si", 0.375, 0.875, 0.3053], ["Si", 0.625, 0.125, 0.3053], ["Si", 0.875, 0.375, 0.3053], ["Si", 0.625, 0.625, 0.3053], ["Si", 0.875, 0.875, 0.3053], ["Si", 0.0, 0.0, 0.2617], ["Si", 0.25, 0.25, 0.2617], ["Si", 0.0, 0.5, 0.2617], ["Si", 0.25, 0.75, 0.2617], ["Si", 0.5, 0.0, 0.2617], ["Si", 0.75, 0.25, 0.2617], ["Si", 0.5, 0.5, 0.2617], ["Si", 0.75, 0.75, 0.2617], ["Si", 0.125, 0.375, 0.2181], ["Si", 0.375, 0.125, 0.2181], ["Si", 0.125, 0.875, 0.2181], ["Si", 0.375, 0.625, 0.2181], ["Si", 0.625, 0.375, 0.2181], ["Si", 0.875, 0.125, 0.2181], ["Si", 0.625, 0.875, 0.2181], ["Si", 0.875, 0.625, 0.2181], ["Si", 0.0, 0.25, 0.1745], ["Si", 0.25, 0.0, 0.1745], ["Si", 0.0, 0.75, 0.1745], ["Si", 0.25, 0.5, 0.1745], ["Si", 0.5, 0.25, 0.1745], ["Si", 0.75, 0.0, 0.1745], ["Si", 0.5, 0.75, 0.1745], ["Si", 0.75, 0.5, 0.1745], ["Si", 0.125, 0.125, 0.1308], ["Si", 0.375, 0.375, 0.1308], ["Si", 0.125, 0.625, 0.1308], ["Si", 0.375, 0.875, 0.1308], ["Si", 0.625, 0.125, 0.1308], ["Si", 0.875, 0.375, 0.1308], ["Si", 0.625, 0.625, 0.1308], ["Si", 0.875, 0.875, 0.1308], ["Si", 0.0044, 0.9975, 0.0882], ["Si", 0.255, 0.2465, 0.0864], ["Si", 0.0066, 0.4938, 0.0867], ["Si", 0.2559, 0.7453, 0.0855], ["Si", 0.5007, 0.9966, 0.0853], ["Si", 0.7519, 0.2479, 0.0883], ["Si", 0.4967, 0.5063, 0.0859], ["Si", 0.7509, 0.7465, 0.0891], ["Si", 0.1349, 0.3724, 0.0414], ["Si", 0.3761, 0.1197, 0.0401], ["Si", 0.1287, 0.8705, 0.0448], ["Si", 0.3804, 0.6316, 0.036], ["Si", 0.6241, 0.3722, 0.047], ["Si", 0.883, 0.1281, 0.046], ["Si", 0.6259, 0.8631, 0.044], ["Si", 0.8789, 0.6232, 0.0474], ["Si", 0.0328, 0.219, 0.0009], ["Si", 0.235, 0.0019, 0.9976], ["Si", 0.9771, 0.7691, 0.0038], ["Si", 0.2697, 0.4855, 0.994], ["Si", 0.4781, 0.2793, 0.0023], ["Si", 0.7702, 0.9819, 0.009], ["Si", 0.5398, 0.7265, 0.9899], ["Si", 0.7448, 0.5045, 0.0064], ["Si", 0.6285, 0.774, 0.7069], ["Si", 0.2316, 0.9284, 0.7523], ["O", 0.9792, 0.422, 0.8211], ["O", 0.6083, 0.332, 0.8225], ["Si", 0.4191, 0.7281, 0.8497], ["Si", 0.374, 0.3415, 0.5066], ["O", 0.5897, 0.5004, 0.5907], ["O", 0.3559, 0.9938, 0.7705], ["O", 0.1262, 0.6963, 0.6314], ["Si", 0.0086, 0.037, 0.6908], ["N", 0.7182, 0.9097, 0.8902], ["O", 0.3873, 0.4131, 0.461], ["O", 0.1458, 0.9023, 0.7964], ["O", 0.584, 0.6769, 0.6699], ["O", 0.4857, 0.0395, 0.9193], ["O", 0.6792, 0.1258, 0.5447], ["Si", 0.0781, 0.5141, 0.8517], ["Si", 0.5938, 0.1175, 0.5865], ["Si", 0.6319, 0.3829, 0.6207], ["O", 0.3041, 0.0081, 0.5137], ["O", 0.1101, 0.1417, 0.5652], ["O", 0.4332, 0.9851, 0.6583], ["O", 0.5694, 0.7236, 0.8553], ["Si", 0.9201, 0.3864, 0.9258], ["Hf", 0.5722, 0.3397, 0.8837], ["O", 0.2417, 0.8265, 0.4676], ["Hf", 0.4323, 0.0378, 0.8249], ["Si", 0.6026, 0.1142, 0.9372], ["O", 0.4286, 0.3316, 0.7339], ["O", 0.4948, 0.2503, 0.5106], ["O", 0.673, 0.1782, 0.8968], ["O", 0.9759, 0.9021, 0.6687], ["O", 0.6448, 0.4972, 0.893], ["Si", 0.3183, 0.4336, 0.7204], ["Si", 0.8696, 0.3908, 0.5046], ["O", 0.5466, 0.2446, 0.9559], ["O", 0.7524, 0.6964, 0.912], ["O", 0.373, 0.8122, 0.5578], ["N", 0.8967, 0.0879, 0.7267], ["O", 0.19, 0.187, 0.898], ["O", 0.3948, 0.5815, 0.6289], ["Si", 0.3922, 0.7056, 0.7494], ["Si", 0.6356, 0.2029, 0.5026], ["Si", 0.1172, 0.2774, 0.5423], ["Si", 0.7107, 0.5629, 0.9325], ["O", 0.1985, 0.439, 0.7497], ["O", 0.8458, 0.6823, 0.6219], ["O", 0.8839, 0.7542, 0.7974], ["O", 0.1198, 0.6225, 0.4461], ["Hf", 0.4438, 0.604, 0.5592], ["O", 0.8982, 0.8916, 0.449], ["N", 0.3873, 0.8791, 0.8658], ["Hf", 0.9388, 0.323, 0.6367], ["Si", 0.3034, 0.4887, 0.8947], ["O", 0.5563, 0.1607, 0.6915], ["O", 0.7687, 0.7392, 0.7197], ["O", 0.9428, 0.4485, 0.4647], ["Si", 0.5919, 0.7484, 0.5013], ["O", 0.7807, 0.3974, 0.6104], ["O", 0.6894, 0.0526, 0.9715], ["O", 0.0485, 0.87, 0.8875], ["N", 0.6142, 0.7173, 0.5541], ["Si", 0.4852, 0.5619, 0.6713], ["O", 0.3693, 0.6144, 0.8783], ["N", 0.2057, 0.4177, 0.8578], ["O", 0.7233, 0.743, 0.476], ["O", 0.129, 0.6554, 0.8765], ["N", 0.2279, 0.2715, 0.5017], ["Si", 0.8394, 0.2318, 0.725], ["Si", 0.1481, 0.112, 0.6143], ["O", 0.3384, 0.1917, 0.8351], ["O", 0.8088, 0.27, 0.6759], ["O", 0.4079, 0.3851, 0.9001], ["O", 0.6845, 0.2688, 0.745], ["Si", 0.8564, 0.6747, 0.7557], ["O", 0.2865, 0.1669, 0.6252], ["O", 0.376, 0.3795, 0.9875], ["Hf", 0.7432, 0.6034, 0.5773], ["N", 0.6376, 0.6026, 0.9792], ["O", 0.8326, 0.533, 0.7631], ["N", 0.5171, 0.7975, 0.9391], ["O", 0.2809, 0.7965, 0.7323], ["O", 0.827, 0.5071, 0.5331], ["O", 0.5707, 0.2576, 0.6033], ["N", 0.6144, 0.0837, 0.8146], ["Hf", 0.97, 0.7242, 0.6639], ["N", 0.2733, 0.9397, 0.9477], ["O", 0.1063, 0.8727, 0.5324], ["O", 0.9877, 0.6588, 0.7251], ["Si", 0.36, 0.038, 0.6175], ["Si", 0.4253, 0.9394, 0.5333], ["Hf", 0.0091, 0.069, 0.7824], ["Si", 0.6771, 0.2183, 0.7988], ["N", 0.8338, 0.2025, 0.8077], ["O", 0.9192, 0.0427, 0.9098], ["N", 0.6359, 0.1208, 0.4558], ["N", 0.1267, 0.0166, 0.727], ["O", 0.6383, 0.917, 0.6942], ["N", 0.7518, 0.2999, 0.4859], ["N", 0.0778, 0.2049, 0.8242], ["O", 0.3842, 0.4329, 0.5465], ["Si", 0.9427, 0.2818, 0.8352], ["Si", 0.6304, 0.787, 0.8974], ["O", 0.9212, 0.9645, 0.8238], ["N", 0.1142, 0.096, 0.9814], ["N", 0.0331, 0.143, 0.6484], ["O", 0.222, 0.9653, 0.6112], ["N", 0.5254, 0.9012, 0.4926], ["Si", 0.0901, 0.6095, 0.9265], ["Si", 0.5563, 0.3, 0.7093], ["O", 0.8868, 0.297, 0.8841], ["N", 0.0129, 0.7131, 0.9546], ["N", 0.8712, 0.8802, 0.9863], ["N", 0.1097, 0.0563, 0.4637], ["O", 0.2743, 0.412, 0.671], ["Hf", 0.0183, 0.4822, 0.7579], ["Hf", 0.1968, 0.7886, 0.5784], ["Si", 0.2088, 0.2551, 0.8517], ["O", 0.245, 0.6168, 0.567], ["O", 0.9863, 0.2943, 0.9587], ["Hf", 0.1124, 0.0393, 0.9185], ["O", 0.9493, 0.3248, 0.7376], ["N", 0.8056, 0.458, 0.9556], ["O", 0.1381, 0.3703, 0.5835], ["N", 0.2244, 0.5315, 0.9428], ["Hf", 0.1997, 0.5057, 0.6228], ["O", 0.0268, 0.4733, 0.6521], ["O", 0.3746, 0.6961, 0.8009], ["Hf", 0.7858, 0.0513, 0.8583], ["Si", 0.1823, 0.9423, 0.494], ["Si", 0.4058, 0.9078, 0.9207], ["O", 0.5286, 0.7671, 0.7448], ["Hf", 0.8867, 0.8546, 0.9224], ["N", 0.9974, 0.5013, 0.9016], ["Hf", 0.041, 0.7889, 0.8295], ["O", 0.9743, 0.306, 0.5292], ["N", 0.4966, 0.6241, 0.4893], ["N", 0.4605, 0.0388, 0.5752], ["Si", 0.5741, 0.0275, 0.6696], ["N", 0.3995, 0.5728, 0.7185], ["O", 0.0763, 0.6063, 0.8071], ["O", 0.6565, 0.0472, 0.6266], ["N", 0.5714, 0.4173, 0.6712]]}, "structure_after_r2scan": {"lattice_angstrom": [[10.88, 0.0, 0.0], [0.0, 10.88, 0.0], [0.0, 0.0, 31.182]], "sites_fractional": [["Si", 0.9966, 0.9931, 0.4282], ["Si", 0.2038, 0.1939, 0.4512], ["Si", 0.0246, 0.5166, 0.4279], ["Si", 0.2076, 0.7341, 0.4283], ["Si", 0.541, 0.9975, 0.4441], ["Si", 0.7282, 0.2407, 0.4326], ["Si", 0.4775, 0.5272, 0.4452], ["Si", 0.7953, 0.7895, 0.4327], ["Si", 0.1332, 0.3565, 0.3961], ["Si", 0.3741, 0.1115, 0.406], ["Si", 0.1151, 0.874, 0.383], ["Si", 0.3689, 0.6329, 0.3928], ["Si", 0.6143, 0.3932, 0.3973], ["Si", 0.8769, 0.1363, 0.3918], ["Si", 0.6374, 0.8787, 0.3914], ["Si", 0.8786, 0.629, 0.3905], ["Si", 0.0034, 0.2542, 0.3481], ["Si", 0.2567, 0.0041, 0.3505], ["Si", 0.9942, 0.7459, 0.3439], ["Si", 0.2523, 0.494, 0.3504], ["Si", 0.4932, 0.2504, 0.3547], ["Si", 0.7545, 0.0066, 0.3478], ["Si", 0.5025, 0.7525, 0.3498], ["Si", 0.7467, 0.5005, 0.35], ["Si", 0.125, 0.125, 0.3053], ["Si", 0.375, 0.375, 0.3053], ["Si", 0.125, 0.625, 0.3053], ["Si", 0.375, 0.875, 0.3053], ["Si", 0.625, 0.125, 0.3053], ["Si", 0.875, 0.375, 0.3053], ["Si", 0.625, 0.625, 0.3053], ["Si", 0.875, 0.875, 0.3053], ["Si", 0.0, 0.0, 0.2617], ["Si", 0.25, 0.25, 0.2617], ["Si", 0.0, 0.5, 0.2617], ["Si", 0.25, 0.75, 0.2617], ["Si", 0.5, 0.0, 0.2617], ["Si", 0.75, 0.25, 0.2617], ["Si", 0.5, 0.5, 0.2617], ["Si", 0.75, 0.75, 0.2617], ["Si", 0.125, 0.375, 0.2181], ["Si", 0.375, 0.125, 0.2181], ["Si", 0.125, 0.875, 0.2181], ["Si", 0.375, 0.625, 0.2181], ["Si", 0.625, 0.375, 0.2181], ["Si", 0.875, 0.125, 0.2181], ["Si", 0.625, 0.875, 0.2181], ["Si", 0.875, 0.625, 0.2181], ["Si", 0.0, 0.25, 0.1745], ["Si", 0.25, 0.0, 0.1745], ["Si", 0.0, 0.75, 0.1745], ["Si", 0.25, 0.5, 0.1745], ["Si", 0.5, 0.25, 0.1745], ["Si", 0.75, 0.0, 0.1745], ["Si", 0.5, 0.75, 0.1745], ["Si", 0.75, 0.5, 0.1745], ["Si", 0.125, 0.125, 0.1308], ["Si", 0.375, 0.375, 0.1308], ["Si", 0.125, 0.625, 0.1308], ["Si", 0.375, 0.875, 0.1308], ["Si", 0.625, 0.125, 0.1308], ["Si", 0.875, 0.375, 0.1308], ["Si", 0.625, 0.625, 0.1308], ["Si", 0.875, 0.875, 0.1308], ["Si", 0.0022, 0.9991, 0.0878], ["Si", 0.253, 0.2484, 0.0862], ["Si", 0.0046, 0.4948, 0.0867], ["Si", 0.2536, 0.747, 0.0855], ["Si", 0.4995, 0.9973, 0.0856], ["Si", 0.7506, 0.2486, 0.0882], ["Si", 0.4962, 0.5065, 0.0857], ["Si", 0.7495, 0.747, 0.0892], ["Si", 0.1303, 0.3728, 0.0408], ["Si", 0.3734, 0.1196, 0.0401], ["Si", 0.1252, 0.8705, 0.0443], ["Si", 0.3771, 0.6323, 0.0359], ["Si", 0.6221, 0.3712, 0.0464], ["Si", 0.8777, 0.1278, 0.045], ["Si", 0.6223, 0.8625, 0.0441], ["Si", 0.8751, 0.6222, 0.0469], ["Si", 0.0269, 0.2196, 0.0005], ["Si", 0.2309, 0.0032, 0.9977], ["Si", 0.9725, 0.7687, 0.0036], ["Si", 0.2672, 0.4848, 0.9942], ["Si", 0.4743, 0.2788, 0.0022], ["Si", 0.7642, 0.9809, 0.0084], ["Si", 0.5351, 0.728, 0.9899], ["Si", 0.739, 0.5054, 0.0059], ["Si", 0.6285, 0.7815, 0.7078], ["Si", 0.2316, 0.9311, 0.7519], ["O", 0.9762, 0.4255, 0.8205], ["O", 0.6081, 0.3357, 0.8218], ["Si", 0.4142, 0.728, 0.8492], ["Si", 0.3752, 0.3407, 0.5073], ["O", 0.5929, 0.5034, 0.5897], ["O", 0.3544, 0.9964, 0.7711], ["O", 0.1315, 0.6988, 0.631], ["Si", 0.0102, 0.041, 0.6899], ["N", 0.7171, 0.9098, 0.8885], ["O", 0.3905, 0.412, 0.4618], ["O", 0.1441, 0.9039, 0.7956], ["O", 0.5855, 0.6852, 0.6702], ["O", 0.4821, 0.0399, 0.9147], ["O", 0.6822, 0.1243, 0.5441], ["Si", 0.0747, 0.5156, 0.8515], ["Si", 0.5978, 0.1191, 0.5861], ["Si", 0.6367, 0.3879, 0.6201], ["O", 0.3064, 0.0092, 0.5135], ["O", 0.1122, 0.1422, 0.565], ["O", 0.4353, 0.9901, 0.6582], ["O", 0.5648, 0.7261, 0.8545], ["Si", 0.9142, 0.3875, 0.9253], ["Hf", 0.568, 0.3379, 0.883], ["O", 0.2412, 0.825, 0.4686], ["Hf", 0.4301, 0.0404, 0.8257], ["Si", 0.5966, 0.1129, 0.936], ["O", 0.4316, 0.3365, 0.7331], ["O", 0.4954, 0.2486, 0.5118], ["O", 0.6711, 0.1782, 0.8968], ["O", 0.9803, 0.9053, 0.6675], ["O", 0.6355, 0.497, 0.8931], ["Si", 0.3211, 0.4377, 0.7193], ["Si", 0.8704, 0.3909, 0.5038], ["O", 0.5397, 0.2419, 0.9552], ["O", 0.7468, 0.6974, 0.9118], ["O", 0.3764, 0.8151, 0.5582], ["N", 0.897, 0.0909, 0.7252], ["O", 0.1851, 0.1885, 0.8977], ["O", 0.3989, 0.5873, 0.6284], ["Si", 0.3925, 0.7083, 0.749], ["Si", 0.6366, 0.2031, 0.5025], ["Si", 0.1161, 0.2782, 0.5423], ["Si", 0.7037, 0.5637, 0.9319], ["O", 0.2004, 0.4429, 0.7484], ["O", 0.852, 0.6848, 0.6202], ["O", 0.8859, 0.7552, 0.7971], ["O", 0.1193, 0.6221, 0.4474], ["Hf", 0.4471, 0.6042, 0.558], ["O", 0.8991, 0.8914, 0.4495], ["N", 0.3791, 0.8775, 0.865], ["Hf", 0.9466, 0.3311, 0.6341], ["Si", 0.3002, 0.4884, 0.8946], ["O", 0.5587, 0.1676, 0.6901], ["O", 0.7687, 0.7471, 0.7203], ["O", 0.946, 0.4444, 0.464], ["Si", 0.594, 0.7487, 0.5005], ["O", 0.7853, 0.4055, 0.61], ["O", 0.6784, 0.0459, 0.9707], ["O", 0.0478, 0.8728, 0.8876], ["N", 0.6158, 0.7186, 0.5535], ["Si", 0.4888, 0.5684, 0.6708], ["O", 0.3653, 0.6143, 0.8779], ["N", 0.2024, 0.4189, 0.8573], ["O", 0.7263, 0.742, 0.476], ["O", 0.1242, 0.6563, 0.8764], ["N", 0.2282, 0.2733, 0.5022], ["Si", 0.8431, 0.2362, 0.724], ["Si", 0.1511, 0.1149, 0.614], ["O", 0.3345, 0.1935, 0.8349], ["O", 0.8201, 0.2803, 0.6752], ["O", 0.404, 0.3839, 0.8993], ["O", 0.687, 0.2728, 0.7438], ["Si", 0.858, 0.6789, 0.7546], ["O", 0.2898, 0.1708, 0.6242], ["O", 0.3739, 0.3799, 0.9869], ["Hf", 0.747, 0.6058, 0.576], ["N", 0.6327, 0.6039, 0.979], ["O", 0.8354, 0.5363, 0.7607], ["N", 0.5131, 0.8003, 0.9385], ["O", 0.2813, 0.7995, 0.7318], ["O", 0.8306, 0.5089, 0.5321], ["O", 0.5796, 0.2602, 0.603], ["N", 0.609, 0.0876, 0.8138], ["Hf", 0.9742, 0.7274, 0.6626], ["N", 0.2707, 0.9444, 0.9474], ["O", 0.1091, 0.876, 0.5332], ["O", 0.9893, 0.6649, 0.7242], ["Si", 0.3629, 0.0415, 0.6171], ["Si", 0.4281, 0.9412, 0.5329], ["Hf", 0.0083, 0.0715, 0.7813], ["Si", 0.6747, 0.2208, 0.7981], ["N", 0.8307, 0.2037, 0.8072], ["O", 0.9143, 0.0427, 0.9099], ["N", 0.6362, 0.1223, 0.4557], ["N", 0.1269, 0.0197, 0.7267], ["O", 0.6383, 0.9253, 0.6962], ["N", 0.7512, 0.3017, 0.4858], ["N", 0.0739, 0.2073, 0.8239], ["O", 0.3843, 0.4327, 0.5473], ["Si", 0.9389, 0.285, 0.8343], ["Si", 0.6262, 0.789, 0.8966], ["O", 0.922, 0.9671, 0.8232], ["N", 0.1101, 0.0974, 0.9814], ["N", 0.037, 0.1476, 0.6482], ["O", 0.2253, 0.968, 0.6113], ["N", 0.5271, 0.9017, 0.4922], ["Si", 0.0864, 0.6094, 0.9266], ["Si", 0.5595, 0.3063, 0.7084], ["O", 0.8815, 0.2996, 0.8829], ["N", 0.0095, 0.7135, 0.9544], ["N", 0.8664, 0.8797, 0.9858], ["N", 0.11, 0.0566, 0.4637], ["O", 0.2796, 0.4158, 0.6697], ["Hf", 0.0204, 0.4856, 0.7572], ["Hf", 0.2012, 0.7908, 0.5779], ["Si", 0.2047, 0.257, 0.8516], ["O", 0.2478, 0.6182, 0.5663], ["O", 0.9785, 0.2931, 0.958], ["Hf", 0.1089, 0.0409, 0.9186], ["O", 0.953, 0.3246, 0.7402], ["N", 0.7995, 0.459, 0.9548], ["O", 0.1311, 0.37, 0.585], ["N", 0.2215, 0.5315, 0.9427], ["Hf", 0.2047, 0.5101, 0.6219], ["O", 0.0317, 0.479, 0.6528], ["O", 0.3719, 0.6946, 0.8003], ["Hf", 0.7885, 0.0541, 0.8589], ["Si", 0.1841, 0.9439, 0.4939], ["Si", 0.4001, 0.9084, 0.9196], ["O", 0.5283, 0.7715, 0.7455], ["Hf", 0.8833, 0.8529, 0.9222], ["N", 0.9941, 0.5013, 0.9013], ["Hf", 0.0413, 0.7916, 0.8298], ["O", 0.9726, 0.3052, 0.5296], ["N", 0.5002, 0.623, 0.4887], ["N", 0.4637, 0.0408, 0.575], ["Si", 0.5763, 0.0329, 0.6695], ["N", 0.4016, 0.5771, 0.7176], ["O", 0.0762, 0.6078, 0.8067], ["O", 0.6591, 0.0484, 0.6265], ["N", 0.5756, 0.4236, 0.6704]]}, "definitions": "The barrier for holes is the channel's valence edge less the insulator's, and that for electrons is the insulator's conduction edge less the channel's. By our own rule, the glass's valence edge passes over one filled level for every 20 anions, which in oxides usually puts it 0.2 to 0.7 eV under the highest, and with nitrogen can put it further. Its conduction edge passes over up to as many empty levels that are spread over fewer than ten atoms.", "run_times": ["r²SCAN and HSE06 on the channel's crystal in our DFT code (8 atoms): 26 s on 16 vCPUs (Intel Xeon).", "melt, quench and vibrations of the glass with PET-MAD, 6 runs (118 atoms): 1,035 to 2,835 s each on 4 vCPUs (AMD EPYC, Intel Xeon).", "r²SCAN relaxation of the glass in our DFT code, 6 runs (118 atoms): 209 to 656 s each on 16 vCPUs (AMD EPYC, Intel Xeon).", "levels of the glass in our DFT code, once with HSE06 and twice with dielectric-dependent PBE0, 6 runs (118 atoms): 405 to 1,220 s each on 16 vCPUs (AMD EPYC, Intel Xeon).", "melt and quench of the insulator on the channel with PET-MAD, 10 runs (231 atoms): 681 to 1,693 s each on 16 vCPUs (AMD EPYC, Intel Xeon).", "r²SCAN relaxation of the stack in our DFT code, 10 runs (231 atoms): 125 to 315 s each on 16 vCPUs (AMD EPYC, Intel Xeon)."]}